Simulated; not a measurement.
{"formula": "Y10NiAl3", "space_group": "P6_3/mmc", "property": "surface energy and work function", "of": {"face": "(1 0 -1 0)", "termination": "half a plane of Y, with Y at 0.74 Å beneath it as cut"}, "method": {"name": "r²SCAN on a slab", "program": "dft", "known_error": "In our r²SCAN tests on four faces of Fe and Ni, work functions were 0.25 to 1.0 eV too low, and Fe's mean surface energy matched measurement; other magnets' are untested."}, "notes": ["The slab was started in the crystal's magnetic order, and no other was tried at the face.", "The surface stress is rough: in our test on one face of a metal, it went from 0.8 to 1.9 N/m with the mesh and the thickness.", "The cut leaves half of one plane on each side, and a face that ends in a whole plane can have very different values.", "The cut breaks 19.6 Y–Y (3.54 to 3.69 Å), 15.3 Y–Al (3.07 to 3.50 Å) and 2.2 Y–Ni (3.54 Å) bonds per nm², for the two new faces together.", "The slab is bare and stoichiometric. A learned potential (PET-OMat) chose its cut and starting positions, from which r²SCAN relaxed it. A reconstruction may have been missed, and no other thickness was tried."], "caution": "The crystal's structure or ground state is in some doubt; see the notes after the results.", "structure": {"cell": {"a": 9.696, "c": 9.453}, "sites": [["Y", "2a", 0, 0, 0], ["Y", "6h", 0.5438, 0.0876, 0.25], ["Y", "12k", 0.2076, 0.4152, 0.0641], ["Ni", "2c", "1/3", "2/3", 0.25], ["Al", "6h", 0.883, 0.766, 0.25]], "relaxed_in": "r²SCAN", "starting_structure": "a calculated one from the Materials Cloud three-dimensional crystals database, as copied in the data set Massive Atomic Diversity", "slab": {"atoms": 56, "thickness_A": 16.8, "surface_cell": {"a": 9.45, "b": 9.7, "gamma": 90.0}}}, "values": {"surface_energy_J_per_m2": 1.12, "work_function_eV": 2.98, "tensile_surface_stress_averaged_over_directions_N_per_m": 1.1, "outer_atoms_move_out_from_slab_middle_A": {"Y": -0.01}}, "ground_state": {"method": "r²SCAN", "program": "dft", "energy_above_hull_meV_per_atom": 4, "magnetic_order": "ferromagnetic", "kind_of_order_is_decided_in_this_method": false}, "notes_on_the_results": {"notes": ["Another cut of this face gives 1.13 J/m², as the mean of its two sides.", "The remaining notes are on the crystal's structure and ground state.", "The magnetic order is undecided, since the lowest states are too close to rank with confidence. DFT often gives a metal weak moments that the real one lacks, so this one's may not be real."]}, "run_times": {"this_property": ["The learned potential PET-OMat, first guess at the structure, which DFT may not use (28 atoms): 8 s on 4 vCPUs (AMD EPYC).", "The learned potential PET-OMat, screening and relaxations of candidate slabs, 4 runs: from 24 s (at most 96 atoms, 1 face) to 2.1 min (at most 143 atoms, 6 faces) on 16 vCPUs, summing to 5.4 min.", "r²SCAN relaxation in a fixed cell, 5 runs (56 atoms, 16 k-points, spin-polarised, cell with vacuum): from 3.5 min (6 steps) to 19 min (7 steps) on 16 vCPUs (AMD EPYC), summing to 45 min.", "r²SCAN single point, 8 runs (spin-polarised): from 87 s (28 atoms, 252 k-points) to 13 min (56 atoms, 36 k-points, cell with vacuum) on 16 vCPUs (AMD EPYC), summing to 55 min.", "Together these used 28 vCPU-hours.", "These runs were for 5 cuts of its faces together."]}}